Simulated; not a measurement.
{"material": "amorphous B₀.₆Sc₀.₄O₁.₅ on GaN", "family": "amorphous insulators on GaN and silicon carbide", "design": {"channel": "GaN", "host": "B", "guest": "Sc", "share": 0.4, "nitrogen": 0}, "what": "one cell of amorphous B₀.₆Sc₀.₄O₁.₅", "formula": "Sc19B29O72", "method": "Quenched from the melt with the learned potential PET-MAD, which also gave the vibrations, and relaxed with its cell in r²SCAN (our DFT code). The gap with vibrations is from one snapshot, so its difference from the gap at rest is noisy. A gap is at Γ. It passes over one filled level for every 20 anions, and up to as many empty ones that are spread over fewer than ten atoms. The optical permittivity is from r²SCAN in VASP.", "check_against_measurements": {"summary": "Barriers for holes were compared with 18 photoemission values from three groups, mostly of simple oxides on GaN. A change of insulator within one group's values was 0.63 eV off, against 1.03 eV for predicting no change, but among the metal oxides alone it was hardly better than predicting no change. Barriers for electrons failed the same check (1.6 eV off, no better than no change), and oxynitrides, the interface's own dipole and the other properties are unchecked.", "properties": {"barrier for holes": {"bar": "missed, with an error in a change of 0.63 eV, where 0.5 was allowed and predicting no change gives 1.03", "least_change_taken_as_resolved": "0.65 eV"}}, "failed": {"barrier for electrons": "an error in a change of 1.63 eV, against a bar of 0.50 and 1.60 for predicting no change"}}, "known_limit": "Against 12 measured cases on GaN and SiC, ten of this method's conduction edges were within about 0.8 eV, as often high as low. MgO's was about 3 eV too low, and that of an oxide of Al and Ti 1.5 eV too high. So a change in the barrier for electrons between insulators was no better than predicting none.", "caveats": ["By our own rule, a cell is partly crystallised if its cations' strongest Bragg peak is over half a perfect crystal's. Glassy ones have 0.15 to 0.4 of it, and some lie between.", "The hybrid's gaps of these glasses can miss those of real films by about 2 eV either way. Silica's is 9.9 eV against a measured 8.9 (Afanas'ev and Stesmans, 2000), and MgO's barriers on GaN are 2.3 eV for holes and 0.1 for electrons, against a measured 1.2 and 2.8 (Supardan and colleagues, 2019)."], "quench_ps": 14.7, "partly_crystallised": false, "density_g_cm3": 2.534, "optical_permittivity_zz": 2.872, "gap_ev": {"r2scan": 4.651, "hse06": 5.933, "dielectric_dependent_pbe0": 7.708, "dielectric_dependent_pbe0_with_vibrations": 7.899}, "cations": {"B": {"anions_around": 3.069, "median_bond_angstrom": 1.374}, "Sc": {"anions_around": 5.842, "median_bond_angstrom": 2.12}}, "largest_force_left_ev_angstrom": 0.047, "structure_from_learned_potential": {"lattice_angstrom": [[11.514, 0.0, 0.0], [0.0, 11.514, 0.0], [0.0, 0.0, 11.514]], "sites_fractional": [["O", 0.832, 0.4053, 0.6605], ["B", 0.4787, 0.0865, 0.0273], ["Sc", 0.1329, 0.2557, 0.0163], ["B", 0.5155, 0.7296, 0.6204], ["Sc", 0.2963, 0.0959, 0.8437], ["O", 0.2406, 0.9236, 0.82], ["O", 0.2887, 0.6602, 0.0732], ["O", 0.273, 0.4016, 0.608], ["O", 0.2288, 0.6217, 0.5777], ["B", 0.5196, 0.0659, 0.4632], ["O", 0.7369, 0.4026, 0.4188], ["B", 0.1285, 0.4679, 0.2021], ["O", 0.4335, 0.8042, 0.3327], ["O", 0.0309, 0.2337, 0.1553], ["Sc", 0.126, 0.2261, 0.3021], ["B", 0.5899, 0.5128, 0.0944], ["O", 0.8725, 0.0304, 0.9755], ["B", 0.26, 0.821, 0.8765], ["O", 0.8084, 0.5252, 0.2701], ["Sc", 0.1589, 0.5784, 0.9793], ["O", 0.9123, 0.7543, 0.8042], ["O", 0.1694, 0.742, 0.8728], ["O", 0.6548, 0.2657, 0.5353], ["O", 0.0147, 0.1084, 0.5996], ["O", 0.8398, 0.767, 0.2121], ["O", 0.1472, 0.2299, 0.4855], ["Sc", 0.8832, 0.1773, 0.0857], ["O", 0.6365, 0.5762, 0.3776], ["Sc", 0.8112, 0.2259, 0.4418], ["O", 0.4365, 0.7862, 0.1217], ["O", 0.6122, 0.282, 0.8046], ["O", 0.9672, 0.545, 0.0129], ["B", 0.0294, 0.2061, 0.5012], ["O", 0.0508, 0.5408, 0.8331], ["O", 0.771, 0.0558, 0.3908], ["O", 0.6139, 0.7116, 0.6794], ["O", 0.7694, 0.2957, 0.0349], ["O", 0.1176, 0.9313, 0.603], ["B", 0.3164, 0.6979, 0.5786], ["Sc", 0.3045, 0.2397, 0.5736], ["O", 0.8497, 0.487, 0.8519], ["O", 0.5242, 0.2704, 0.3008], ["Sc", 0.3938, 0.655, 0.2384], ["B", 0.6691, 0.6447, 0.7599], ["B", 0.2927, 0.0903, 0.1253], ["Sc", 0.5289, 0.9088, 0.2112], ["B", 0.961, 0.0685, 0.9049], ["B", 0.8968, 0.053, 0.6054], ["Sc", 0.7993, 0.9014, 0.0854], ["O", 0.2337, 0.1078, 0.0209], ["O", 0.6723, 0.8343, 0.311], ["O", 0.9451, 0.2962, 0.5356], ["O", 0.8817, 0.9421, 0.5772], ["B", 0.6462, 0.3746, 0.4948], ["O", 0.564, 0.4008, 0.0536], ["O", 0.4117, 0.683, 0.6525], ["B", 0.3625, 0.7488, 0.0398], ["B", 0.4261, 0.8001, 0.4472], ["O", 0.8079, 0.1279, 0.6254], ["O", 0.4447, 0.2123, 0.708], ["O", 0.349, 0.3226, 0.4063], ["O", 0.5706, 0.1455, 0.0669], ["B", 0.9397, 0.391, 0.6106], ["B", 0.3154, 0.3796, 0.8601], ["O", 0.4471, 0.0783, 0.915], ["B", 0.5393, 0.5312, 0.4309], ["B", 0.9546, 0.5223, 0.8977], ["O", 0.5545, 0.4445, 0.5138], ["O", 0.52, 0.5667, 0.1679], ["O", 0.7755, 0.2069, 0.2568], ["O", 0.6397, 0.9193, 0.0882], ["Sc", 0.2718, 0.4788, 0.4405], ["O", 0.0335, 0.4565, 0.6195], ["Sc", 0.1708, 0.5095, 0.6997], ["O", 0.9985, 0.1816, 0.932], ["B", 0.7837, 0.7914, 0.3126], ["B", 0.1226, 0.0465, 0.6266], ["O", 0.1518, 0.4046, 0.3005], ["Sc", 0.6913, 0.9166, 0.4647], ["Sc", 0.694, 0.4024, 0.9285], ["O", 0.0121, 0.7313, 0.6352], ["O", 0.8488, 0.7553, 0.9967], ["B", 0.4408, 0.253, 0.3777], ["O", 0.8479, 0.6086, 0.6703], ["B", 0.8064, 0.5051, 0.7287], ["B", 0.7318, 0.5073, 0.3519], ["O", 0.0754, 0.5791, 0.2132], ["B", 0.7977, 0.0894, 0.2804], ["O", 0.4308, 0.5642, 0.4051], ["B", 0.8227, 0.7374, 0.8858], ["O", 0.3612, 0.802, 0.9335], ["O", 0.3208, 0.7886, 0.5015], ["O", 0.5772, 0.0366, 0.5652], ["O", 0.2624, 0.486, 0.8637], ["B", 0.9221, 0.6919, 0.6999], ["O", 0.0685, 0.7337, 0.3596], ["O", 0.853, 0.0287, 0.1983], ["Sc", 0.6379, 0.1644, 0.6708], ["O", 0.4399, 0.1577, 0.4608], ["O", 0.7155, 0.7049, 0.8506], ["O", 0.5457, 0.0036, 0.3696], ["O", 0.2384, 0.6178, 0.3257], ["Sc", 0.6259, 0.2702, 0.1577], ["O", 0.2492, 0.1302, 0.2259], ["O", 0.5269, 0.7959, 0.5193], ["B", 0.4934, 0.289, 0.7864], ["O", 0.8323, 0.7963, 0.4218], ["O", 0.4043, 0.0393, 0.1184], ["B", 0.1247, 0.6493, 0.3034], ["O", 0.2525, 0.279, 0.8749], ["O", 0.696, 0.5508, 0.0485], ["O", 0.1586, 0.4298, 0.092], ["Sc", 0.0751, 0.8577, 0.764], ["O", 0.0093, 0.0022, 0.8217], ["Sc", 0.9969, 0.8233, 0.4879], ["Sc", 0.8451, 0.6131, 0.1245], ["O", 0.9797, 0.1646, 0.3948], ["O", 0.6796, 0.5249, 0.7519], ["O", 0.2149, 0.1075, 0.6696], ["O", 0.4333, 0.3759, 0.8403]]}, "structure_after_r2scan": {"lattice_angstrom": [[11.253, -0.075, 0.042], [-0.075, 11.765, -0.008], [0.042, -0.008, 11.483]], "sites_fractional": [["O", 0.8289, 0.4056, 0.6596], ["B", 0.4809, 0.0807, 0.0212], ["Sc", 0.1354, 0.2609, 0.0134], ["B", 0.5165, 0.7301, 0.6164], ["Sc", 0.2977, 0.0971, 0.8419], ["O", 0.2384, 0.9266, 0.8268], ["O", 0.2916, 0.6614, 0.0763], ["O", 0.2793, 0.4013, 0.6076], ["O", 0.2268, 0.6165, 0.5798], ["B", 0.5149, 0.0667, 0.4649], ["O", 0.7381, 0.3987, 0.4137], ["B", 0.1259, 0.4696, 0.2007], ["O", 0.4231, 0.8056, 0.3343], ["O", 0.0366, 0.2337, 0.1544], ["Sc", 0.1331, 0.2303, 0.3027], ["B", 0.589, 0.5072, 0.0992], ["O", 0.8686, 0.0323, 0.9737], ["B", 0.2579, 0.827, 0.8855], ["O", 0.8122, 0.5257, 0.2687], ["Sc", 0.1615, 0.5813, 0.9788], ["O", 0.9071, 0.7535, 0.8042], ["O", 0.1674, 0.7469, 0.879], ["O", 0.6569, 0.2648, 0.5361], ["O", 0.0145, 0.1049, 0.5938], ["O", 0.8378, 0.7692, 0.2124], ["O", 0.1483, 0.2331, 0.4873], ["Sc", 0.8852, 0.1755, 0.0856], ["O", 0.6438, 0.5751, 0.3869], ["Sc", 0.8091, 0.2248, 0.4348], ["O", 0.4527, 0.7759, 0.1232], ["O", 0.6183, 0.282, 0.8054], ["O", 0.9663, 0.5577, 0.0096], ["B", 0.0281, 0.2063, 0.5009], ["O", 0.0527, 0.5465, 0.8299], ["O", 0.7692, 0.0561, 0.3895], ["O", 0.6202, 0.7049, 0.6653], ["O", 0.774, 0.2966, 0.0343], ["O", 0.118, 0.9324, 0.6035], ["B", 0.3126, 0.6959, 0.5814], ["Sc", 0.3062, 0.2415, 0.5753], ["O", 0.8493, 0.4867, 0.8511], ["O", 0.5282, 0.2667, 0.3016], ["Sc", 0.3974, 0.6534, 0.2431], ["B", 0.666, 0.6402, 0.7529], ["B", 0.2965, 0.0933, 0.1246], ["Sc", 0.5246, 0.9108, 0.2143], ["B", 0.96, 0.0688, 0.902], ["B", 0.895, 0.0497, 0.6049], ["Sc", 0.8, 0.9042, 0.0864], ["O", 0.2396, 0.118, 0.0203], ["O", 0.6684, 0.8379, 0.3118], ["O", 0.9408, 0.2902, 0.5399], ["O", 0.8769, 0.9414, 0.5747], ["B", 0.6476, 0.371, 0.4941], ["O", 0.5635, 0.3978, 0.057], ["O", 0.4112, 0.6844, 0.6537], ["B", 0.3683, 0.749, 0.0449], ["B", 0.4182, 0.8024, 0.4493], ["O", 0.8061, 0.1218, 0.6308], ["O", 0.4459, 0.215, 0.7099], ["O", 0.3476, 0.3212, 0.4021], ["O", 0.5671, 0.151, 0.0578], ["B", 0.9381, 0.3875, 0.6092], ["B", 0.3188, 0.3813, 0.8581], ["O", 0.4505, 0.0668, 0.9084], ["B", 0.5428, 0.5297, 0.4377], ["B", 0.9542, 0.5289, 0.8955], ["O", 0.5546, 0.4392, 0.5144], ["O", 0.5197, 0.5551, 0.1784], ["O", 0.777, 0.1991, 0.2506], ["O", 0.6395, 0.9361, 0.0935], ["Sc", 0.2719, 0.4758, 0.4413], ["O", 0.0358, 0.451, 0.6146], ["Sc", 0.173, 0.5037, 0.7002], ["O", 0.0029, 0.1782, 0.9298], ["B", 0.7809, 0.794, 0.3134], ["B", 0.1229, 0.0458, 0.6242], ["O", 0.1499, 0.4066, 0.2982], ["Sc", 0.6894, 0.9181, 0.467], ["Sc", 0.6951, 0.4012, 0.9295], ["O", 0.0119, 0.736, 0.6351], ["O", 0.8359, 0.7587, 0.9955], ["B", 0.4404, 0.2513, 0.3771], ["O", 0.8522, 0.605, 0.6703], ["B", 0.8051, 0.5041, 0.7268], ["B", 0.736, 0.5054, 0.3531], ["O", 0.0737, 0.5787, 0.2142], ["B", 0.8008, 0.0849, 0.2786], ["O", 0.4334, 0.5667, 0.4137], ["B", 0.8131, 0.7372, 0.8842], ["O", 0.3597, 0.8126, 0.9458], ["O", 0.312, 0.7867, 0.5067], ["O", 0.5734, 0.0392, 0.5665], ["O", 0.2649, 0.485, 0.8648], ["B", 0.9218, 0.6918, 0.7004], ["O", 0.0682, 0.7326, 0.3587], ["O", 0.8629, 0.0257, 0.2002], ["Sc", 0.6387, 0.1634, 0.6734], ["O", 0.4374, 0.1592, 0.4611], ["O", 0.706, 0.7003, 0.8469], ["O", 0.5374, 0.0032, 0.3718], ["O", 0.2382, 0.6147, 0.3296], ["Sc", 0.6263, 0.2672, 0.1548], ["O", 0.2554, 0.1317, 0.2271], ["O", 0.523, 0.8008, 0.5188], ["B", 0.4979, 0.2917, 0.7859], ["O", 0.8293, 0.7976, 0.4228], ["O", 0.4049, 0.0341, 0.1144], ["B", 0.1237, 0.6473, 0.3047], ["O", 0.2537, 0.2821, 0.8686], ["O", 0.6945, 0.549, 0.0498], ["O", 0.1547, 0.4337, 0.0892], ["Sc", 0.0737, 0.8598, 0.7655], ["O", 0.0049, 0.0031, 0.8167], ["Sc", 0.9978, 0.8235, 0.487], ["Sc", 0.8429, 0.6186, 0.1254], ["O", 0.9801, 0.1691, 0.3915], ["O", 0.6759, 0.5234, 0.7484], ["O", 0.2165, 0.1068, 0.668], ["O", 0.4394, 0.3788, 0.8385]]}, "run_times": ["r²SCAN and HSE06 on the channel's crystal in our DFT code (4 atoms): 11 s on 16 vCPUs (Intel Xeon).", "melt, quench and vibrations of the glass with PET-MAD, 6 runs (120 atoms): 2,357 to 3,299 s each on 4 vCPUs (AMD EPYC).", "r²SCAN relaxation of the glass in our DFT code, 6 runs (120 atoms): 150 to 556 s each on 16 vCPUs (AMD EPYC).", "levels of the glass in our DFT code, once with HSE06 and twice with dielectric-dependent PBE0, 6 runs (120 atoms): 279 to 596 s each on 16 vCPUs (AMD EPYC, Intel Xeon).", "melt and quench of the insulator on the channel with PET-MAD, 10 runs (302 atoms): 1,391 to 3,081 s each on 16 vCPUs (AMD EPYC, Intel Xeon).", "r²SCAN relaxation of the stack in our DFT code, 10 runs (392 atoms): 294 to 1,045 s each on 16 vCPUs (AMD EPYC, Intel Xeon)."]}